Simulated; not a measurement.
{"formula": "LuCoO3", "space_group": "Pnma", "property": "orbital make-up of the electronic states", "method": {"name": "r²SCAN+U (U = 2.3 eV on Co), with Löwdin's projections of the states", "program": "our DFT code", "known_error": "In our tests on eleven compounds of Cr to Ni, VASP's U, which acts on other orbitals than our DFT code's, gave the d states 1 to 9 points more of the valence edge, in one made the lowest empty state another band's, and moved the d states' centre up by up to 0.4 eV and the anion's p down by up to 0.6 in the five where those were compared, while another choice of orbitals often changes a share by 10 to 60% of itself."}, "notes": ["Our DFT code projects the states on free atoms' orbitals, made orthogonal by Löwdin's method, and our own script averages over energy, so counts and shares are approximate.", "A shell's centre is the mean energy of the middle 80% of its filled states, over all its element's atoms, and its marks are the means around their 10% and 90% points. Its count includes its share of the bonds, so a formally empty shell has one too.", "What a shell has below the lowest energy that is counted, as in the 2s bands of N, O and F, is left out, so its count can be short.", "Energies are from the valence-band top, and states are counted down to −12 eV. A shell may have gaps between its marks, so its centre is a mean and needn't be a level. Weight in a distant band can pull a mark far out, and the centre too.", "The U lowers the filled states of the shell that it acts on and raises the empty ones, so these figures depend on its size.", "The shares of the highest filled and the lowest empty state are means over any states that are degenerate with them. Those within 0.3 eV can differ, since a flatter band nearby can outweigh that state.", "The rest of the states lies in shells that aren't named, such as most elements' outer s, or in no orbital, as between the atoms. Most metals' empty p shells aren't projected on, so their neighbours' counts and shares take in part of that weight.", "The d shell of Lu is wide enough to take in part of the neighbours' states, so its weight in the filled states can be too high.", "r²SCAN puts Lu's filled 4f levels too high, so their centre is too shallow, and their share of the highest filled states can be too high.", "These states are calculated without spin–orbit coupling, which would split Lu 4f.", "The remaining notes are on the crystal's structure and ground state.", "A real form can lie above another if it is made at high pressure or temperature. DFT can also misrank two forms, as r²SCAN puts rutile above anatase, and hcp Co above bcc.", "In a compound of low-spin Fe, Co or Ni without moments, the gap in r²SCAN+U can be too wide as well as too narrow."], "caution": "The crystal's structure or ground state is in some doubt; see the notes after the results.", "structure": {"cell": {"a": 5.397, "b": 7.287, "c": 5.059}, "sites": [["Lu", "4c", 0.0752, 0.25, 0.4783], ["Co", "4a", 0, 0, 0], ["O", "4c", 0.4664, 0.25, 0.6087], ["O", "8d", 0.1966, 0.5538, 0.6899]], "relaxed_in": "r²SCAN+U (U = 2.3 eV on Co)", "starting_structure": "a measured one from the Crystallography Open Database"}, "values": {"filled_shells": {"Lu 5d": {"electrons_per_atom": 1.2, "centre_eV": -3.34, "lower_mark_eV": -5.5, "upper_mark_eV": -0.8}, "Lu 4f": {"electrons_per_atom": 14.0, "centre_eV": -1.8, "lower_mark_eV": -2.3, "upper_mark_eV": -1.3}, "Co 3d": {"electrons_per_atom": 7.2, "centre_eV": -2.22, "lower_mark_eV": -4.8, "upper_mark_eV": -0.3}, "O 2p": {"electrons_per_atom": 5.0, "centre_eV": -2.79, "lower_mark_eV": -5.2, "upper_mark_eV": -0.4}}, "shares_within_0.3_eV_of_the_valence_band_top_percent": {"O 2p": 54, "Co 3d": 39, "Lu 4f": 4, "Lu 5d": 2, "the rest": 1}, "shares_within_0.3_eV_of_the_conduction_band_bottom_percent": {"Co 3d": 78, "O 2p": 15, "Lu 5d": 1, "the rest": 6}, "shares_of_the_highest_filled_state_percent": {"O 2p": 51, "Co 3d": 42, "Lu 4f": 3, "Lu 5d": 2, "the rest": 1}, "shares_of_the_lowest_empty_state_percent": {"Co 3d": 82, "O 2p": 11, "Lu 5d": 2, "the rest": 5}}, "ground_state": {"method": "r²SCAN+U", "program": "our DFT code", "energy_above_hull_meV_per_atom": 24, "magnetic_order": "none"}, "notes_on_the_results": {"notes": ["The remaining notes are on the crystal's structure and ground state.", "The crystal lies 24 meV per atom above another structure of this formula, one from our own calculations in space group P2_1/m."]}, "run_times": {"this_property": ["Our DFT code, r²SCAN+U single point with density of states (20 atoms, 100 k-points, 968-point k-mesh for the density of states): 66 s on 16 vCPUs (Intel Xeon)."]}}